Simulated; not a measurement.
{"formula": "Sr2RhZn3Ga4", "space_group": "P-4m2", "property": "Bader charges", "method": {"name": "r²SCAN, with Bader's analysis of the density", "program": "our DFT code", "known_error": "In our tests on over 100 crystals, our DFT code's and VASP's mean charges of an element differed by 0.01 e in the median, and by about 0.3 e at most, in perchlorates, where our DFT code's match a calculation with all the electrons."}, "notes": ["Sites are numbered by element in the order of the structure's list, and are given only where an element's atoms differ by 0.05 e or more.", "A Bader charge is not an oxidation state: in a salt it's usually smaller, and in an alloy it also counts how the atoms share the space.", "Our own script averages the atoms' charges, and gives any maximum of the density on a bond between two like atoms of a non-metal or metalloid to those atoms.", "Electrons between the atoms, as in an electride, count as an atom's unless the density has a maximum there."], "structure": {"cell": {"a": 4.326, "c": 10.629}, "sites": [["Sr", "2g", 0, 0.5, 0.2466], ["Rh", "1a", 0, 0, 0], ["Zn", "1b", 0.5, 0.5, 0], ["Zn", "2g", 0, 0.5, 0.6359], ["Ga", "1c", 0.5, 0.5, 0.5], ["Ga", "1d", 0, 0, 0.5], ["Ga", "2g", 0, 0.5, 0.8801]], "relaxed_in": "r²SCAN", "starting_structure": "a calculated one from the Alexandria database"}, "values": {"mean_charges_e": {"Sr": 1.38, "Rh": -0.89, "Zn": -0.28, "Ga": -0.26}, "charges_of_unlike_sites_e": {"Zn1": -0.1, "Zn2": -0.37, "Ga1": -0.29, "Ga2": -0.31, "Ga3": -0.21}, "mean_basin_volumes_Å3": {"Sr": 18.8, "Rh": 23.0, "Zn": 18.8, "Ga": 20.4}}, "ground_state": {"method": "r²SCAN", "program": "our DFT code", "energy_above_hull_meV_per_atom": 65, "magnetic_order": "none"}, "run_times": {"this_property": ["Our DFT code, r²SCAN single point with Bader charges (10 atoms, 432 k-points): 78 s on 4 vCPUs (Intel Xeon)."]}}